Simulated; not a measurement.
{"formula": "BaPb(BO3)2", "space_group": "R-3", "property": "band gap", "method": {"name": "HSE06, without phonons or spin–orbit coupling, but for the values that name the coupling", "program": "dft", "known_error": "In our tests on 150 semiconductors to which it gave 1 to 4 eV, HSE06 missed the measured gap by 0.3 eV on average, and was up to about 1 eV too narrow in ionic ones."}, "notes": ["HSE06's band edges were sought on its k-mesh, at points where the ground state's bands lie at or near their edges, and where its own levels pointed to a narrower gap. So a place that symmetry doesn't fix is usually taken from those bands, and is only rough.", "The change that spin–orbit coupling makes to the gap is from HSE06 made self-consistent with it.", "Coordinates of k are in the reciprocal axes of the conventional cell."], "structure": {"cell": {"a": 5.111, "c": 18.206}, "sites": [["Ba", "3a", 0, 0, 0], ["Pb", "3b", 0, 0, 0.5], ["B", "6c", 0, 0, 0.2329], ["O", "18f", 0.0438, 0.2883, 0.2369]], "relaxed_in": "r²SCAN", "starting_structure": "a calculated one, made by putting other elements into a structure from the Materials Project or the Crystallography Open Database and relaxing it with the learned potential PET-OMat"}, "values": {"band_gap_eV": 3.55, "gap_type": "indirect", "valence_top_at": "zone-boundary point k = (0.5, 0, 0.5)", "conduction_bottom_at": "Γ", "least_direct_gap_eV": 4.08, "least_direct_gap_at": "near k = (0.04, 0.06, 0.05)", "band_gap_with_spin_orbit_eV": 3.56, "least_direct_gap_with_spin_orbit_eV": 4.11}, "ground_state": {"method": "r²SCAN", "program": "dft", "energy_above_hull_meV_per_atom": 0, "band_gap_eV": 2.51, "band_gap_with_spin_orbit_eV": 2.53, "magnetic_order": "none"}, "run_times": {"this_property": ["HSE06 single point with band energies, 2 runs (10 atoms): 7 s (32 k-points, bands at 1 k-point) and 19 s (81 k-points, bands at 4 k-points) on 16 vCPUs.", "HSE06+SOC single point with band energies (10 atoms, 32 k-points, bands at 1 k-point): 50 s on 16 vCPUs (Intel Xeon).", "Together these used 20 vCPU-minutes."]}}